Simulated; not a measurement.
{"formula": "Co3OF5", "space_group": "Cm", "property": "effective masses", "method": {"name": "r²SCAN+U without spin–orbit coupling or phonons, as the bare bands' conductivity masses, averaged over each edge's carriers at 300 K", "program": "The DFT code and BoltzTraP2 26.3.1"}, "notes": ["A carrier's mass is the harmonic mean over directions.", "The distance to the next band is the least at one k-point, among the states within 0.1 eV of the edge.", "A density-of-states mass is that of one band with both spins which would hold as many carriers.", "The moments are held in their order, which a real crystal may have lost at 300 K. Another order, even of nearly the same energy, can halve or double a heavy mass.", "Values are capped at 50 mₑ. A heavier mass is only rough, and the interpolation's noise can make it far too light.", "These masses can depend strongly on the U, and with the same U two codes differed by a quarter in one of our tests. Real carriers in such a crystal may hop as small polarons, which are left out.", "Coordinates of k are in the reciprocal axes of the conventional cell.", "The remaining notes are on the crystal's structure and ground state.", "In our tests on five chlorides and bromides, the gap in r²SCAN with a U was up to 1.5 eV too narrow. We have tested no fluoride, whose gap may be several eV too narrow.", "r²SCAN+U can choose the wrong magnetic order, or give one to a crystal that really has none."], "caution": "Some of these results are doubtful; see the notes after them.", "values": {"electron_mass_mₑ": 43, "electron_masses_by_direction_mₑ": {"at 10° from a": 23, "at 10° from the normal to the ab plane": "over 50", "along b": "over 50"}, "electron_density_of_states_mass_mₑ": 15, "effective_density_of_conduction_states_at_300_K_per_cm3": 1.4e+21, "conduction_bottom_at": "zone-boundary point k = (1, 0, 0)", "distance_to_the_next_conduction_band_of_its_spin_eV": 0.17, "distance_to_the_conduction_bottom_of_the_other_spin_eV": 2.19, "hole_mass_mₑ": 18, "hole_masses_by_direction_mₑ": {"at 4° from the normal to the bc plane": 11, "along b": 23, "at 4° from c": 28}, "hole_density_of_states_mass_mₑ": 10, "effective_density_of_valence_states_at_300_K_per_cm3": 8.3e+20, "valence_top_at": "near k = (0.83, 0, −0.27)", "distance_to_the_next_valence_band_of_its_spin_eV": 0.08, "distance_to_the_valence_top_of_the_other_spin_eV": 0.19}, "structure": {"cell": {"a": 8.991, "b": 6.696, "c": 7.156, "beta": 109.6}, "sites": [["Co", "2a", 0, 0, 0], ["Co", "2a", -0.0019, 0, 0.5224], ["Co", "2a", 0.3186, 0, 0.8639], ["Co", "2a", 0.3342, 0, 0.3361], ["Co", "2a", 0.6522, 0, 0.1862], ["Co", "2a", 0.6578, 0, 0.6863], ["O", "2a", 0.0906, 0, 0.8197], ["O", "2a", 0.4229, 0, 0.1558], ["F", "2a", 0.2349, 0, 0.5479], ["F", "2a", 0.5523, 0, 0.8867], ["F", "2a", 0.763, 0, 0.4827], ["F", "2a", 0.8935, 0, 0.2106], ["F", "4b", 0.1556, 0.1932, 0.1909], ["F", "4b", 0.3265, 0.3059, 0.8561], ["F", "4b", 0.4907, 0.1965, 0.516]], "relaxed_in": "r²SCAN+U (U = 2.3 eV on Co)", "starting_structure": "a calculated one from the Materials Project"}, "ground_state": {"method": "r²SCAN+U", "program": "dft", "energy_above_hull_meV_per_atom": 46, "magnetic_order": "ferrimagnetic", "kind_of_order_is_decided_in_this_method": false}, "notes_on_the_results": {"notes": ["Electrons, whose edge lies at the zone-boundary point k = (1, 0, 0): 22.6 mₑ at 10° from a, 60 at 10° from the normal to the ab plane and 120 along b, with a harmonic mean of 43.1. Their density-of-states mass, that of one band with both spins which would hold as many carriers as all their valleys do, is 14.7 mₑ. At the edge's own wavevector, the next band of its spin lies 0.39 eV higher. Among the states within 0.1 eV of the edge, that vertical distance falls to about 0.17 eV. The other spin's edge lies about 2.19 eV higher.", "HSE06 puts the conduction bottom at Γ, so the electrons' masses may differ from these.", "HSE06 puts the valence top at Γ, so the holes' masses may differ from these.", "The gap of these bands, 1.32 eV, is well under HSE06's, 2.34, but HSE06 can overstate the gaps of such compounds, so either may be the nearer."], "on_the_method": {"known_error": "We have no test on magnets or on bands as narrow as its electrons' and holes', whose masses depend strongly on the functional and the U, and whose real carriers often hop as small polarons."}}, "run_times": {"this_property": ["r²SCAN+U single point with band energies, 5 runs (18 atoms, 192 k-points, spin-polarised): from 16 s (bands at 1 k-point) to 2.7 min (bands at 320 k-points) on 16 vCPUs, summing to 5.8 min.", "BoltzTraP2, band interpolation and Boltzmann transport (18 atoms, 11 bands, 288 irreducible k-points): 6 s on 4 vCPUs (AMD EPYC).", "Together these used 94 vCPU-minutes."]}}